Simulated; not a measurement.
{"formula": "Cd5TeS4", "space_group": "I-4m2", "property": "point defect", "of": {"defect": "Li on Cd's site", "site": ["Cd", "4e", 0, 0, 0.4056]}, "method": {"name": "r²SCAN+rVV10 supercell at one k-point, searched from several starting structures in PBEsol, corrected for its size, and set against HSE06's band edges", "program": "VASP 6.6.1, with our DFT code for the band edges and the permittivity, and pydefect 0.10.1 for the correction", "known_error": "Twenty-four acceptors' levels were 0.26 eV from measured ones on average, and mostly too deep; formation energies were 0.5 eV off for Schottky and Frenkel pairs, nearly all in halides, and a like calculation of neutral oxygen vacancies was 0.8 eV off."}, "notes": ["Only the nearest neighbours are listed, so longer bonds may be left out.", "The remaining notes are on the crystal's structure and ground state.", "Without spin–orbit coupling, a narrow gap in r²SCAN+rVV10 of a compound of Sb, Te, Hg or Tl can be too wide as well as too narrow.", "With spin–orbit coupling a gap in r²SCAN+rVV10 is usually too narrow, so it needn't be nearer the real one than the gap without."], "caution": "The crystal's structure or ground state is in some doubt; see the notes after the results.", "values": {"host_band_gap_eV": 1.38, "stable_charges": [0, -1], "transition_levels": [{"charges": "0/-1", "above_valence_band_eV": 0.09, "below_conduction_band_eV": 1.29, "kind": "shallow acceptor"}], "formation_energy_with_fermi_level_at_valence_band_top_eV": {"+1": 1.72, "0": 0.96, "-1": 1.04}, "formation_energy_with_fermi_level_in_mid_gap_eV": 0.35, "growth_for_these_energies": {"favours_the_defect": "most", "chemical_potentials_from_elements_at_0_K_eV": {"Li": -2.0, "Cd": -1.03}, "in_equilibrium_with": ["the phases into which the crystal would decompose, in its place", "elemental Te", "solid CdS from the Materials Project", "solid CdTe from the Materials Project", "solid Li₂S from the Materials Project"]}}, "structure": {"cell": {"a": 4.256, "c": 29.538}, "sites": [["Cd", "2a", 0, 0, 0], ["Cd", "4e", 0, 0, 0.1896], ["Cd", "4e", 0, 0, 0.4056], ["Te", "2c", 0, 0.5, 0.25], ["S", "4f", 0, 0.5, 0.0472], ["S", "4f", 0, 0.5, 0.6418]], "relaxed_in": "r²SCAN+rVV10", "starting_structure": "a calculated one from the Materials Project"}, "ground_state": {"method": "r²SCAN+rVV10", "program": "our DFT code", "energy_above_hull_meV_per_atom": 23, "magnetic_order": "none"}, "notes_on_the_results": {"notes": ["Charges from +1 to −1 were calculated, in a supercell of 50 atoms whose images lie 9.5 Å apart. There, at one mean-value k-point, away from Γ, VASP relaxed twelve defect structures with PBEsol, and then, with r²SCAN+rVV10, the best at each charge that the defect held. A relaxation stops, often at its first step in the second functional, once it is predicted to gain under 4 meV more in the first or 8 meV in the second, and that gain is counted. One that runs out of steps may have up to 50 meV left. The size correction (after Kumagai and Oba) uses a static permittivity of 9.4 to 9.6 by axis. Of three sites it is on the one that is lowest at a charge of −1, by 0.01 and 0.06 eV in PBEsol. Its other charges were started only there, and on another site its levels may differ.", "Aligned by the mean electrostatic potential, HSE06's valence-band top lies 0.24 eV below r²SCAN+rVV10's, and its conduction-band bottom 0.24 eV above r²SCAN+rVV10's, whose gap is 0.89 eV with the supercell's settings. These values leave out spin–orbit coupling, which narrows the ground state's gap by 0.15 eV. Unless it is said below, a deep level stays put while those edges move, so its depth changes by that edge's shift.", "The level (0/−1) is shallow: no deeper state of its hole was found by a search that began in PBEsol, and a hydrogen-like model with a calculated band mass of 0.59 free-electron masses binds it by roughly 0.088 eV. No positive state was found to be stable in the gap (though the crossing (+1/−1) lies only 0.34 eV inside the valence band).", "At a charge of −1, it has 4 S at 2.47 Å, where Cd had 4 S at 2.55 Å.", "At a charge of +1 it or the atoms near it can rearrange, but the best such structure that was found misses being stable by 0.76 eV where it comes nearest: it has 4 S at 2.32 to 2.45 Å, where Cd had 4 S at 2.55 Å, and lies 0.4 Å off the site, and 2 S atoms have moved 1.0 to 1.1 Å off their sites, and two S have formed a bond of 2.11 Å.", "These energies put the crystal 23 meV per atom above its competing phases of other formulas, which is within the functional's error, so it is taken as level with them, which narrows the chemical potentials' range or fixes them.", "With the Fermi level less than 0.34 eV below the conduction-band bottom its energy is below zero, so it would form until it had pushed the Fermi level back.", "The remaining notes are on the crystal's structure and ground state.", "Learned potentials relaxed some other structures of this formula and put them higher, and DFT didn't calculate them, so one may still be lower."]}, "run_times": {"this_property": ["Our DFT code, r²SCAN single point, 2 runs (10 atoms): 16 s (49 k-points) and 19 s (144 k-points) on 4 vCPUs.", "Our DFT code, r²SCAN single point with band energies, 2 runs (10 atoms, 100 k-points): 25 s (bands at 16 k-points) and 37 s (bands at 75 k-points) on 4 vCPUs (AMD EPYC).", "Our DFT code, HSE06 single point with band energies (10 atoms, 81 k-points, bands at 1 k-point): 1.8 min on 16 vCPUs (Intel Xeon).", "Our DFT code, r²SCAN single point with band energies (10 atoms, 81 k-points, bands at 4 k-points): 7 s on 4 vCPUs (AMD EPYC 9R45).", "Our DFT code, r²SCAN DFPT Γ-point phonons, permittivity and Born charges with their ground state (10 atoms, 100 k-points, 675-point k-mesh for the density and further k-points of its own for the field's response): 9 s on one H100 GPU.", "pydefect, finite-size charge corrections, 11 runs: 2 to 3 s each on 4 vCPUs (AMD EPYC), summing to 25 s.", "Its runs, timed or not, include those on the perfect crystal, and any on an element, but not those behind its hull of competing phases."]}}